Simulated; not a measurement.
{"formula": "ZrGe2O6", "space_group": "C2/c", "property": "lattice thermal conductivity", "of": {"temperature_K": 600}, "method": {"name": "the phonons' Boltzmann equation by relaxation times, with three-phonon and isotope scattering, and wave-like tunnelling between branches, on forces from r²SCAN", "program": "The DFT code and phono3py 4.13, with our own scripts for the force constants", "known_error": "In our tests near 300 K, some in PBEsol, crystals that were too anharmonic for this method or had imaginary modes came out at 0.3 to 4 times the measured value."}, "notes": ["The crystal is taken as perfectly ordered, and any mixing of its elements on one kind of site, as in a solid solution, would usually lower the conductivity, and greatly if their masses differ widely.", "An element's sites are numbered in the order in which the structure lists them.", "Wavevectors q are in the reciprocal axes of the conventional cell.", "The remaining notes are on the crystal's structure and ground state.", "The gap in r²SCAN is typically 20 to 30% too narrow, by our tests."], "caution": "Some of these results are doubtful; see the notes after them.", "structure": {"cell": {"a": 10.239, "b": 9.358, "c": 5.659, "beta": 109.38}, "sites": [["Zr", "4e", 0, 0.1094, 0.25], ["Ge", "8f", 0.2014, 0.4182, 0.2507], ["O", "8f", 0.1159, 0.0618, 0.6303], ["O", "8f", 0.1339, 0.492, 0.9538], ["O", "8f", 0.1455, 0.2426, 0.23]], "relaxed_in": "r²SCAN", "starting_structure": "a calculated one from the Alexandria database"}, "values": {"conductivity_W_per_m_K": null}, "ground_state": {"method": "r²SCAN", "program": "dft", "energy_above_hull_meV_per_atom": 69, "magnetic_order": "none"}, "notes_on_the_results": {"notes": ["The conductivity isn't settled, since the fitted force constants give imaginary phonons, among them one of 9i cm⁻¹ at the zone-boundary point q = (1, 0, 0) (in the Brillouin zone of C2/c), with 64% of its kinetic energy on O (53% on O2), 21% on Ge and 15% on Zr, which may be the fit's error or a real instability.", "With the imaginary modes simply left out, phono3py gives 2.5 W/(m K) at 600 K, as a mean over directions, with principal values from 2.0 to 3.6. That is by relaxation times and tunnelling, and without four-phonon scattering. It may be far off, and counts as no value. In our test in DFT, five real crystals with modes of up to 110i cm⁻¹ came out at 0.3 to 1.9 times their measured conductivities.", "In its harmonic spectrum, by frozen waves, a mode at Γ or on the zone's boundary is too soft, beside the calculation's noise, to be sure of its frequency or that it's real."]}, "run_times": {"this_property": ["Drawing of randomly displaced supercells: 2 s on 4 vCPUs (Intel Xeon).", "r²SCAN single point, 20 runs: from 14 s (54 atoms, 4 k-points) to 31 s (90 atoms, 2 k-points) on 4 vCPUs (AMD EPYC), summing to 7.7 min.", "r²SCAN single point, 62 runs: from 7 s (54 atoms, 2×2×2 k-mesh) to 34 s (90 atoms, 2×2×2 k-mesh) on 16 vCPUs, summing to 16 min.", "r²SCAN DFPT permittivity and Born charges with their ground state (18 atoms, 36 k-points, further k-points of its own for the field's response): 20 s on 16 vCPUs (AMD EPYC).", "phono3py, harmonic phonons, after a fit of force constants to given forces (18 atoms, 350 q-points): 95 s on 16 vCPUs (Intel Xeon).", "phono3py, phonon Boltzmann transport by relaxation times with three-phonon scattering, after a fit of force constants to given forces (18 atoms, 350 q-points): 3.0 min on 16 vCPUs (Intel Xeon).", "Together these used 6.1 vCPU-hours."]}}